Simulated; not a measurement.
{"formula": "Zn3Fe2(SeO3)6", "space_group": "P2_1/c", "property": "magnetic ground state among collinear orders", "method": {"name": "r²SCAN+U (U = 2.5 eV on Fe)", "program": "dft", "known_error": "On oxides and halides with a U in our tests, it told rightly whether a magnet has a net moment or is an antiferromagnet in 158 of 184, missed measured ordered moments by 0.3 μB on average, and gave an order to 10 of 11 that really have none. Its competing phases and elements may have used one too. Put on one zero, their energies agreed within 0.13 meV per atom in nine of ten, but about one magnetic run in fifty ended in another state."}, "notes": ["The moments are spins alone, and a site's is that within a sphere whose radius is about 0.4 of its atom's shortest bond.", "A label such as O4 counts that element's sites, in the structure's order.", "In our tests on oxides, the gap in r²SCAN with a U missed measured ones by 0.5 eV on average, and was about as often too wide as too narrow."], "caution": "Some of these results are doubtful; see the notes after them.", "values": {"magnetic_order": "antiferromagnetic", "kind_of_order_is_decided_in_this_method": true, "net_moment_μB_per_formula_unit": 0.0, "site_moments_μB": {"Fe": [3.97, -3.97], "O4": [0.05, -0.05], "O5": [0.06, -0.06], "O6": [0.05, -0.05], "O7": [0.08, -0.08], "O8": [0.1, -0.1], "O9": [0.12, -0.12]}, "list_of_orders": [{"order": "spins opposed in none of the Fe–Fe pairs at 5.01 Å, all at 5.63 Å and all at 8.27 Å", "energy_meV_per_magnetic_atom": -15.1}, {"order": "the ground state's order (spins opposed in none of the Fe–Fe pairs at 5.01 Å, all at 5.63 Å and none at 8.27 Å)", "energy_meV_per_magnetic_atom": -15.0}, {"order": "spins opposed in all of the Fe–Fe pairs at 5.01 Å, all at 5.63 Å and all at 8.27 Å", "energy_meV_per_magnetic_atom": -12.9}, {"order": "spins opposed in all of the Fe–Fe pairs at 5.01 Å, all at 5.63 Å and none at 8.27 Å", "energy_meV_per_magnetic_atom": -12.9}, {"order": "parallel spins", "energy_meV_per_magnetic_atom": 0}]}, "structure": {"cell": {"a": 12.532, "b": 8.355, "c": 7.694, "beta": 96.36}, "sites": [["Zn", "2a", 0, 0, 0], ["Zn", "4e", 0.1216, 0.1011, 0.3826], ["Fe", "4e", 0.3282, 0.504, 0.1387], ["Se", "4e", 0.1048, 0.6805, 0.1827], ["Se", "4e", 0.2784, 0.0985, 0.0569], ["Se", "4e", 0.4543, 0.6986, 0.8631], ["O", "4e", 0.0007, 0.7396, 0.5449], ["O", "4e", 0.0257, 0.5274, 0.2409], ["O", "4e", 0.1634, 0.0422, 0.1414], ["O", "4e", 0.1759, 0.5885, 0.0318], ["O", "4e", 0.2516, 0.0191, 0.8556], ["O", "4e", 0.2509, 0.2006, 0.5138], ["O", "4e", 0.3669, 0.7308, 0.1951], ["O", "4e", 0.3864, 0.5307, 0.9131], ["O", "4e", 0.4507, 0.1135, 0.7532]], "relaxed_in": "r²SCAN+U (U = 2.5 eV on Fe)", "starting_structure": "a measured one from the Crystallography Open Database"}, "ground_state": {"method": "r²SCAN+U", "program": "dft", "energy_above_hull_meV_per_atom": 0}, "notes_on_the_results": {"notes": ["By their coarse meshes of k-points, the list's energies can be several meV off.", "Spins are parallel out to 5.01 Å, and opposed in all of the Fe–Fe pairs at 5.63 Å and in all at 5.73 Å. The spins form alternating (010) layers, 4.2 Å apart.", "This is the lowest state found from 16 collinear starts. The list's distances and energies, per Fe, are from rougher runs with fewer k-points, on the structure relaxed from parallel spins. With the full k-points, and relaxed only where that promised a gain, this state lies 15.0 meV per Fe below parallel spins. Relaxing this order promised next to no gain, so its structure is the one to which the parallel start relaxed. The order that is lowest in the list has no final run to set against this one, so the pattern of the opposed spins is in doubt. The list leaves out further states, from −12.1 up."]}}